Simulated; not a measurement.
{"formula": "ErTi2Ga4", "space_group": "I4/mmm", "property": "core-level shift in X-ray photoemission", "of": {"line": "Ti 2p", "reference": "titanium, in space group 194"}, "method": {"name": "r²SCAN without spin–orbit coupling, with a core electron lifted to the Fermi level on one atom in a supercell of 28 atoms, and the valence electrons relaxed (ΔSCF). Our own script subtracts the reference crystal's result", "program": "VASP 6.6.1", "known_error": "Our only tests on magnets were ten lines of Fe, Co, Ni, NiO, Co₃Sn₂S₂, CuBi₂O₄ and VN (to which r²SCAN gives moments), of which divalent Cu's lay 1.5 eV below the measured one, and the others from 0.7 below to 0.4 above, while in ionic oxides without moments most lines were about 1 eV too high."}, "notes": ["A positive shift is a higher binding energy than the reference's. The initial-state part is from the level's depth in the ground state, and the screening part is positive where the hole is screened less well than in the reference. Satellites, vibrations and surfaces are left out.", "The level's depth is from the crystal's own cell, and the screening part from two runs of the supercell with the same settings, with the hole and without. There the hole's atom is a species of its own, and the others may have softer PAW files.", "The reference was calculated at its measured structure.", "The remaining notes are on the crystal's structure and ground state.", "Er is calculated as trivalent, with its 4f electrons held in the core, so their moment and levels are left out. Its PAW file is pslibrary's, regenerated with an added f projector that was set by agreement with VASP.", "r²SCAN can give a metal moments that are too large, or that the real one lacks, and can choose the wrong order."], "structure": {"cell": {"a": 6.647, "c": 5.529}, "sites": [["Er", "2a", 0, 0, 0], ["Ti", "4d", 0, 0.5, 0.25], ["Ga", "8h", 0.305, 0.305, 0]], "relaxed_in": "r²SCAN", "starting_structure": "a measured one from the Crystallography Open Database"}, "values": {"binding_energy_from_the_fermi_level_eV": 453.63, "binding_energy_shift_eV": -0.17, "initial_state_part_eV": -0.08, "screening_part_eV": -0.09, "counted_from": "the Fermi level", "reference_counted_from": "the Fermi level"}, "ground_state": {"method": "r²SCAN", "program": "our DFT code", "energy_above_hull_meV_per_atom": 7, "magnetic_order_without_4f_moments": "antiferromagnetic"}, "notes_on_the_results": {"notes": ["The spins were started in the crystal's antiferromagnetic order. The reference, titanium, is calculated with no moments allowed, so any shift includes what the moments themselves do. The calculated moment on Ti, if it is real, would split the line into a multiplet. That is left out, since the level is averaged over both spins, so a spectrum's tallest peak may lie elsewhere."]}, "run_times": {"this_property": ["VASP, r²SCAN ground state with its core levels, 2 runs: 37 s (2 atoms, 6,776 k-points) and 47 min (14 atoms, 360 k-points, spin-polarised) on 16 vCPUs (AMD EPYC).", "VASP, r²SCAN ΔSCF core-level binding energy from a ground state and a core-hole run, 2 runs: 8.3 min (36 atoms, 4×4×4 k-mesh) and 27 min (28 atoms, 75 k-points, spin-polarised) on 16 vCPUs (AMD EPYC).", "Together these used 22 vCPU-hours.", "Its runs, timed or not, include those on its reference."]}}